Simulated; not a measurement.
{"property": "adsorption energy", "adsorbate": "ZnEt2", "adsorbate_name": "diethylzinc", "adsorbate_formula": "C4H10Zn", "surface": "bare Cu(111)", "series": ["Adsorption of compounds of Zn on bare Cu(111), changing the ligands", "Adsorption of the compounds MEt2 on bare Cu(111), changing the central atom M", "Adsorption of ZnEt2 on the close-packed faces of bare metals, changing the metal", "Adsorption of ZnEt2 on bare Cu, changing the face", "Adsorption of ZnEt2 on the metals, nitrides and oxides that meet in selective deposition, changing the surface"], "definition": "The energy of the slab with one adsorbate, less those of the relaxed clean slab and the free adsorbate, so that a negative one means binding. It has no zero-point, thermal or spin–orbit term.", "method": "Plane-wave PAW DFT, with a dipole correction and Gaussian smearing of 0.2 eV, extrapolated to none. r²SCAN+rVV10 relaxed the slabs at a cutoff of 570 eV with a shifted 2×2 mesh, and their energies are single points with a shifted 3×3 mesh. rev-vdW-DF2 and vdW-DF2 each relaxed the lowest structure and its references again, with no search of its own (so a looser form may be lower in it) and with the slab scaled to its own lattice, at 510 eV (570 for vdW-DF2). The free adsorbate is in a box, at Γ with 0.01 eV of smearing, relaxed from a conformer that the learned potential OrbMol chose. The DFT code's cutoffs are the middle of a smooth edge, and its single points have its search for lower electronic states. The slab's runs have no spin.", "slab": "The slab was cut from the bulk crystal, with 4 atomic layers. The lowest 2 are held at the bulk's places. Its pattern was then repeated in a wider cell. Its cell has 108 Cu, and one adsorbate on one side, which is 0.67 per nm².", "search": "The learned potential PET-MAD with D3 and another learned potential proposed poses from 240 starts and 48 further moves. DFT took a few steps in 16 trials, and went on to relax 13. The search was for the whole molecule, and didn't look for its reactions, whose products may lie much lower. Whichever whole structure was lowest was relaxed further, with a tolerance of 0.005 eV/Å, and 1 that then reacted was dropped, with any similar ones. Starts were put in contact, so a barrier may lie between the gas and a structure here.", "known_errors": "Against 21 measured energies of atoms, CH₃, CO and NO on late transition metals, most at a higher coverage than ours, r²SCAN+rVV10 failed our check. It missed them by 0.55 eV on average (23% of their mean), always binding too strongly, and changes between like cases by 0.14 eV (38%). The other methods' errors in the energies were 20% in rev-vdW-DF2, 8% in vdW-DF2 and 8% in RPBE. For CO and NO alone r²SCAN+rVV10's error was 51%, and it put CO on another site on 4 of 5 metals where it is measured on top. None of those adsorbates had Zn. Against the RPA on its own structures, on Cu, Ru, Mo and TiN, r²SCAN+rVV10 bound molecules more strongly by 0.42 eV on average (44%, in 38 cases), and atoms and radicals by 0.45 eV (12%, in 17). rev-vdW-DF2 did so by 21% and 13%. In 70 random cases, two searches that were at least as thorough as this one differed by over 0.05 eV in five (by up to 1.2 eV, or about 50%), and in a sixth only one of them found a minimum with the molecule whole. So a lower structure is missed in a few per cent or more. In 25 cases, 1.3 to 2 times the area moved the energy by 0.02 eV on average (1%), and 0.19 at most. On ten metallic faces two more held layers moved CO's and O's energies by 0.06 eV on average (2%), and by 0.13 at most.", "outcome": "Each start reacted when DFT relaxed it, or ended in or near a structure that reacted when it was relaxed further, so there is no value for the whole adsorbate. The rest is for the lowest product of those starts or of the same at other sites, which needn't be the lowest that there is.", "energy_of_that_product_eV": {"r²SCAN+rVV10": -1.57, "rev-vdW-DF2": -1.11, "vdW-DF2": -0.6}, "agreement": "The 3 functionals agree on the sign. They span 0.97 eV, or 62% of r²SCAN+rVV10's value.", "in_r²SCAN+rVV10": {"geometry": {"about": "A bond here is a distance within 0.4 Å of the sum of two covalent radii, or 0.3 Å with H.", "binding": "It is split into C2H5Zn (bonded to the surface's Cu) and C2H5 (bonded to the surface's Cu). Within the adsorbate 1 Zn–C bond opened.", "bonds_to_the_surface": {"adsorbate Zn (which had bonds to 2 C) to surface Cu": {"ang": [2.47, 2.47, 2.47], "bond_index_ICOBI": [0.12, 0.15, 0.14]}, "adsorbate C (which had bonds to 1 C, 2 H and 1 Zn) to surface Cu": {"ang": [2.19, 2.27, 2.29], "bond_index_ICOBI": [0.24, 0.16, 0.15]}}, "height_of_its_lowest_C_over_the_outermost_Cu_ang": 1.79, "its_most_changed_bonds_free_and_adsorbed_ang": {"Zn–C": [[1.93, 1.957]], "C–H": [[1.096, 1.108], [1.096, 1.108], [1.096, 1.093], [1.092, 1.094]]}, "largest_move_in_the_slab_but_for_H_ang": {"Cu": 0.1}, "shortest_distance_to_its_periodic_images_ang": 6.81}, "rVV10's_term_within_the_whole_eV": -0.54, "bader_charges_e": {"net_on_the_adsorbate's_atoms": -0.13, "at_its_closest_bonds_before_and_after": {"adsorbate Zn (which had bonds to 2 C)": [0.78, 0.51], "adsorbate C (which had bonds to 1 C, 2 H and 1 Zn)": [-0.31, -0.34], "surface Cu": [-0.03, -0.07]}}, "dipole_of_the_free_adsorbate_debye": 0.04, "work_function_clean_and_covered_eV": [4.94, 4.55], "d_band_centre_of_the_clean_site_from_the_fermi_level_eV": {"Cu": -2.6}, "structure": {"about": "In Å, from the slab's nearest atom, with z along the outward normal.", "cell_ang": [[13.081, 0.0, 0.0], [-6.541, 11.329, 0.0], [0.0, 0.0, 30.0]], "adsorbate": ["Zn -3.65 3.75 1.92", "C -4.63 1.89 3.87", "C -3.79 3.16 3.78", "H -4.71 1.52 4.89", "H -5.65 2.05 3.50", "H -4.21 1.08 3.26", "H -2.78 2.99 4.16", "H -4.23 3.97 4.37", "C -2.04 -1.09 2.69", "C -1.47 -0.03 1.74", "H -1.56 -2.06 2.57", "H -1.90 -0.77 3.73", "H -3.12 -1.24 2.54", "H -1.91 0.95 2.00", "H -0.40 0.11 2.00"], "nearest_atoms_of_the_slab": ["Cu 0.00 0.00 0.00", "Cu -2.20 1.27 0.00", "Cu -2.16 -1.20 0.02", "Cu -4.38 2.53 -0.10", "Cu -4.36 5.05 -0.05", "Cu -2.18 3.80 -0.07", "Cu 0.02 -2.54 -0.09", "Cu -4.37 -2.50 -0.08", "Cu -4.41 0.02 -0.09", "Cu -2.18 -3.76 -0.07", "Cu 0.02 2.56 -0.10", "Cu -6.54 3.79 -0.05", "Cu 2.18 1.28 -0.07", "Cu -2.18 6.30 -0.04", "Cu 2.19 -1.25 -0.07", "Cu -6.56 1.28 -0.06"]}}, "as_the_other_functionals_relaxed_it": {"rev-vdW-DF2": {"lattice_longer_by_percent": 1.3, "bond_from_its_Zn_to_Cu_ang": 2.51}, "vdW-DF2": {"lattice_longer_by_percent": 5.4, "bond_from_its_C_to_Cu_ang": 2.06}}, "orbital_levels_from_the_vacuum_eV": {"about": "An empty level within 1.2 eV of the vacuum is left out.", "r²SCAN+rVV10": {"free_adsorbate": {"highest_filled": -5.64}}}, "runs_below": "They are those on the slab with its adsorbate, and any that ran out of memory. The references' had like inputs, and are left out with their warnings. The first steps were stopped after six on purpose, which the DFT code can call a failure.", "run_times": ["run in the DFT code that needed more memory, 2 runs: 34 to 142 s each on 8 vCPUs (AMD EPYC).", "relaxations with a learned potential, and not DFT (123 atoms): 32 s on one shared H100.", "search for poses with the learned potential PET-MAD-S 1.6.0 and D3 (123 atoms): 1,561 s on 16 vCPUs (AMD EPYC).", "r²SCAN+rVV10 first steps from several poses in the DFT code, 5 runs (123 atoms): 669 to 3,835 s each on 8 vCPUs (AMD EPYC, Intel Xeon).", "r²SCAN+rVV10 relaxation, 14 runs (123 atoms): 241 to 5,732 s each on 8 vCPUs (AMD EPYC, Intel Xeon).", "r²SCAN+rVV10 single point, 5 runs (123 atoms): 590 to 1,325 s each on 16 vCPUs (AMD EPYC, Intel Xeon).", "rev-vdW-DF2 relaxation (123 atoms): 1,015 s on 8 vCPUs (AMD EPYC).", "rev-vdW-DF2 single point (123 atoms): 279 s on 16 vCPUs (Intel Xeon).", "vdW-DF2 relaxation (123 atoms): 1,463 s on 16 vCPUs (Intel Xeon).", "vdW-DF2 single point (123 atoms): 325 s on 32 vCPUs (Intel Xeon)."]}